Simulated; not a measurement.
{"formula": "SrLaO", "space_group": "C2/m", "property": "a calculation that gave no result", "of": {"calculation": "the vibrations' shifts with pressure"}, "method": {"name": "the vibrations' shifts with pressure, for the crystal as relaxed in r²SCAN+rVV10", "program": "dft"}, "notes": ["The remaining notes are on the crystal's structure and ground state.", "Without a U, r²SCAN+rVV10 can turn an insulating oxide or halide with moments into a metal.", "r²SCAN+rVV10 can give a metal moments that are too large, or that the real one lacks, and can choose the wrong order."], "caution": "The crystal's structure or ground state is in some doubt; see the notes after the results.", "structure": {"cell": {"a": 26.379, "b": 4.157, "c": 8.178, "beta": 92.16}, "sites": [["Sr", "4i", 0.0631, 0, 0.35], ["Sr", "4i", 0.4285, 0, 0.1452], ["La", "4i", 0.2051, 0, 0.1171], ["La", "4i", 0.206, 0, 0.622], ["O", "4i", 0.2515, 0, 0.8754], ["O", "4i", 0.2497, 0, 0.3747]], "relaxed_in": "r²SCAN+rVV10", "starting_structure": "a calculated one from the Alexandria database"}, "ground_state": {"method": "r²SCAN+rVV10", "program": "dft", "energy_above_hull_meV_per_atom": 55, "magnetic_order": "ferrimagnetic", "kind_of_order_is_decided_in_this_method": false}, "notes_on_the_results": {"notes": ["The force constants of the relaxed, squeezed and stretched cells couldn't all be had. The electrons, or their response, did not reach self-consistency.", "The remaining notes are on the crystal's structure and ground state.", "The magnetic order is undecided, since a rougher run with opposed spins, which are slight within the atomic spheres, ended near or below parallel spins and wasn't followed up."]}, "run_times": {"this_calculation": ["r²SCAN+rVV10 relaxation in a fixed cell, 7 runs (12 atoms, 225 k-points, spin-polarised): from 82 s (1 step) to 3.0 min (5 steps) on 16 vCPUs (AMD EPYC), summing to 15 min.", "r²SCAN+rVV10 finite-difference Γ-point phonons with their ground state, with its SCF unconverged, 2 runs (12 atoms, 225 k-points, spin-polarised): 8.9 to 13 min each on 16 vCPUs.", "Together these used 10 vCPU-hours."]}}